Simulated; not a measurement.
{"material": "amorphous SiO₂/largely crystalline HfO₂ with an oxide layer of 50% Dy and 50% V", "family": "dipole layers between amorphous silica and largely crystalline hafnia", "design": {"dopant": "Dy", "codopant": "V", "share": 50}, "added_cations_1e14_per_cm2": {"Dy": 3.63, "V": 3.63}, "method": "Learned potentials made this structure. NEP89 quenched the two films, and PET-MAD relaxed them, and then, with every mass set to 25 u, melted the middle of the stack at 5000 K, held it at 3200 K for 4.5 ps, cooled it to 1400 K in 9 ps and then to 100 K, and relaxed it. r²SCAN in our DFT code at 500 eV (PAW, Γ point, dipole correction) then relaxed it for up to 12 steps, towards 0.12 eV/Å. Atoms tagged 0 stayed where the potentials put them, and those tagged 2 moved as one body. The undoped stacks' and crystalline oxides' values were calculated beforehand in our DFT code, with the same PAW files. A threshold shift is the vacuum step of a blank, which is the same stack with a layer of HfO₂, less this stack's. The learned potential is poor for open 4f shells, so it melted Y in place of Dy, and only the DFT relaxation tells the two apart. There Dy is trivalent, with its 4f electrons held in the core, so their levels are left out of the gap.", "check_against_measurements": "This method missed its check: for six elements, differences between mean shifts were 0.32 V off, where 0.25 was allowed and predicting no change gives 0.44. That supports a large change's direction, and not its size. The other quantities are unchecked. Measured with Dy alone, in other stacks: about −0.25 V from a 1 nm cap, of which an unknown share reached the interface (Van Elshocht et al., Journal of Vacuum Science and Technology B 27, 209, 2009). No measured shift was compared for V.", "limits": "There is no silicon channel, gate metal or fixed charge, and the layer was put at the interface by hand. The potentials have no explicit long-range electrostatics. PET-MAD's energies favour large dipoles more than r²SCAN's do, so it probably exaggerates differences between layers. The slab's free faces can set its gap. The melt's height is fixed by an assumed volume for each oxide, which the added thickness mostly repeats.", "note": "This is one small glass. Its step scatters from glass to glass by 0.6 to 1.2 V, depending on the layer, so only the mean of many is a prediction. A state's shares are as our DFT code divides it among the atoms, and another division would give other shares.", "caution": "Some of these results are doubtful; see the notes after them.", "zero_of_the_shifts": "The blank only adds HfO₂ to HfO₂, which should shift nothing, yet its vacuum step lies 0.26 ± 0.05 V from that of the stack with no layer, for an unknown cause. So the zero of these shifts is unsure by about that much, and those from the blank were mostly more negative than the measured ones.", "threshold_shift_of_all_cells_V": {"mean": -0.297, "standard_error": 0.083, "cells": 126, "mean_from_the_stack_with_no_layer": -0.037}, "r2SCAN": {"vacuum_step_hafnia_less_silica_eV": -1.096, "slab_gap_eV": 1.573, "highest_filled_state_shares": {"O": 0.96, "Si": 0.0, "Hf": 0.04, "V": 0.0, "Dy": 0.0}, "lowest_empty_state_shares": {"O": 0.25, "Si": 0.01, "Hf": 0.01, "V": 0.72, "Dy": 0.01}, "threshold_shift_V": -0.762, "largest_force_left_eV_per_angstrom": 0.094, "dopants": {"Dy": {"effective_coordination_number": 5.39, "oxygen_bond_angstrom": 2.257, "share_of_its_oxygens_on_Si": 0.55, "share_of_its_oxygens_on_Hf": 0.3}, "V": {"effective_coordination_number": 3.7, "oxygen_bond_angstrom": 1.722, "share_of_its_oxygens_on_Si": 0.07, "share_of_its_oxygens_on_Hf": 0.57}}, "Si_O_Si_bridges": 41, "oxygens_on_one_Si": 14, "O_O_bonds": 0}, "structure_from_the_learned_potentials": {"cell_angstrom": [10.5, 10.5, 30.0], "elements": "O O Si O Si O O O O O Si Si O O O O O O O Si O O Si O O O O O Si O O O O Si O Si O Si O O Si O O O Si O O O Si O Si Si Si Si Si O O O O O O O O O Si Si Si Si O Si O Si Hf O O O Hf Hf O O O O O O Hf Hf O O O O O O O O O O O O O O O Hf Hf O O Hf Hf O O Hf Hf O O O Hf O O Hf Hf Hf O Hf O O O O O Hf O O Hf Hf O Hf O O O O Hf Hf O O Hf Hf O O V Dy O Dy O O O O O O Dy V O O O Dy V V O O O O", "tags": "000100110111100000111011001101010000010101100100101111111100111110000000112212212121222121111221222222112111122221221122112121122211211112121112111111111111111111111111", "positions_angstrom": [[3.497, 2.172, 6.427], [4.709, 10.22, 8.754], [0.591, 2.062, 8.789], [7.547, 2.662, 9.613], [2.102, 1.363, 6.437], [1.678, 7.81, 5.329], [0.844, 2.062, 10.378], [2.876, 3.265, 11.586], [9.574, 1.588, 8.445], [8.706, 0.56, 10.695], [6.737, 4.02, 9.92], [8.819, 0.357, 12.314], [1.187, 5.628, 15.46], [1.025, 2.388, 5.772], [9.637, 4.157, 6.52], [4.038, 8.484, 5.981], [7.383, 0.137, 8.396], [5.687, 0.768, 6.587], [5.471, 7.192, 10.519], [4.074, 4.292, 11.415], [10.38, 6.176, 10.45], [10.448, 8.305, 9.062], [4.587, 1.014, 9.726], [7.305, 5.124, 10.977], [1.365, 6.654, 7.71], [8.922, 6.267, 8.141], [8.087, 7.5, 10.422], [2.467, 7.782, 9.995], [2.509, 8.99, 6.087], [10.488, 9.395, 15.239], [2.26, 10.498, 5.562], [3.164, 0.966, 10.424], [4.19, 7.248, 8.358], [8.236, 1.189, 9.264], [9.948, 6.637, 5.794], [6.011, 10.142, 7.728], [7.526, 5.428, 6.1], [3.984, 7.0, 9.918], [5.747, 3.474, 6.502], [6.353, 4.967, 18.873], [4.978, 2.168, 7.042], [2.947, 0.066, 18.974], [9.505, 1.458, 13.24], [4.911, 2.234, 8.685], [9.001, 5.64, 6.649], [4.605, 0.346, 13.069], [5.216, 6.1, 6.462], [1.629, 1.094, 7.986], [2.133, 1.824, 11.344], [0.963, 3.523, 8.149], [5.401, 3.695, 14.03], [9.418, 7.034, 9.519], [5.965, 1.034, 12.46], [0.433, 4.572, 14.376], [6.89, 6.697, 11.224], [3.423, 5.576, 10.585], [5.282, 3.713, 10.572], [9.636, 9.454, 12.614], [6.573, 4.87, 8.555], [2.074, 9.091, 7.64], [1.05, 7.842, 13.536], [5.738, 0.996, 10.862], [1.819, 1.106, 12.712], [5.487, 2.204, 20.08], [10.096, 8.542, 13.866], [6.244, 4.941, 6.948], [4.938, 7.596, 6.99], [1.471, 7.997, 8.635], [6.199, 8.6, 7.262], [1.042, 6.544, 6.111], [1.518, 5.007, 5.827], [0.704, 3.779, 6.547], [9.836, 9.489, 20.512], [3.961, 9.058, 17.046], [6.315, 6.55, 22.856], [9.815, 4.027, 22.666], [6.386, 3.84, 20.584], [8.065, 5.435, 23.148], [8.06, 9.314, 24.601], [8.084, 10.456, 20.954], [6.315, 4.026, 22.664], [8.136, 2.853, 20.508], [2.814, 6.55, 22.857], [9.53, 5.136, 18.933], [4.564, 5.436, 23.148], [1.063, 0.188, 23.133], [8.068, 6.875, 24.668], [9.674, 2.801, 17.311], [9.814, 1.307, 22.848], [8.089, 8.946, 16.59], [6.164, 7.544, 18.572], [3.904, 8.589, 14.453], [4.797, 5.267, 20.945], [4.562, 9.315, 24.605], [4.564, 6.874, 24.671], [0.94, 5.328, 20.846], [6.312, 9.278, 22.652], [4.562, 4.061, 24.617], [9.814, 6.553, 22.846], [4.562, 1.619, 24.662], [9.815, 9.281, 22.65], [6.315, 8.025, 24.238], [1.515, 6.29, 19.201], [4.517, 10.185, 21.003], [2.814, 9.276, 22.651], [7.9, 6.341, 19.0], [9.746, 3.969, 20.585], [9.955, 0.037, 18.564], [6.034, 2.51, 13.105], [1.063, 5.435, 23.146], [9.815, 8.023, 24.233], [1.065, 4.061, 24.618], [1.064, 1.619, 24.664], [5.688, 10.395, 15.508], [2.814, 8.024, 24.238], [2.813, 1.302, 22.846], [0.357, 6.985, 17.461], [7.662, 6.234, 14.971], [9.814, 2.769, 24.246], [6.314, 2.768, 24.244], [3.234, 7.444, 19.948], [9.822, 8.797, 17.395], [8.063, 4.061, 24.62], [9.037, 7.398, 14.183], [2.812, 4.026, 22.662], [0.876, 8.17, 19.971], [4.356, 3.224, 15.135], [4.562, 0.186, 23.132], [1.059, 6.874, 24.668], [6.314, 1.302, 22.85], [6.179, 8.93, 16.991], [4.738, 6.276, 19.236], [8.064, 1.619, 24.666], [2.673, 9.294, 20.58], [1.039, 10.469, 21.037], [8.048, 5.454, 20.943], [8.887, 8.15, 19.179], [1.063, 9.314, 24.604], [10.107, 4.955, 16.975], [8.064, 0.189, 23.132], [8.269, 6.093, 16.944], [6.542, 4.65, 14.618], [6.199, 0.412, 20.211], [2.814, 2.768, 24.242], [4.632, 4.72, 12.901], [6.058, 7.427, 15.353], [4.756, 6.876, 13.846], [0.713, 1.162, 14.472], [1.296, 4.52, 17.951], [2.071, 7.65, 15.544], [6.532, 6.852, 12.842], [0.365, 2.455, 19.718], [2.906, 0.42, 15.49], [9.411, 4.734, 14.971], [1.502, 1.438, 17.262], [3.349, 5.84, 17.925], [1.433, 6.495, 11.789], [2.757, 10.245, 17.35], [0.771, 4.84, 12.88], [6.21, 10.327, 18.388], [1.455, 9.214, 17.215], [2.848, 4.261, 16.3], [0.111, 1.736, 18.219], [4.287, 10.245, 14.649], [3.757, 7.166, 12.577], [1.099, 3.237, 15.053], [3.75, 6.095, 14.995], [7.257, 0.155, 12.799]]}, "structure_after_r2SCAN": {"cell_angstrom": [10.5, 10.5, 30.0], "elements": "O O Si O Si O O O O O Si Si O O O O O O O Si O O Si O O O O O Si O O O O Si O Si O Si O O Si O O O Si O O O Si O Si Si Si Si Si O O O O O O O O O Si Si Si Si O Si O Si Hf O O O Hf Hf O O O O O O Hf Hf O O O O O O O O O O O O O O O Hf Hf O O Hf Hf O O Hf Hf O O O Hf O O Hf Hf Hf O Hf O O O O O Hf O O Hf Hf O Hf O O O O Hf Hf O O Hf Hf O O V Dy O Dy O O O O O O Dy V O O O Dy V V O O O O", "tags": "000100110111100000111011001101010000010101100100101111111100111110000000112212212121222121111221222222112111122221221122112121122211211112121112111111111111111111111111", "positions_angstrom": [[3.497, 2.172, 6.427], [4.709, 10.22, 8.754], [0.591, 2.062, 8.789], [7.559, 2.656, 9.595], [2.102, 1.363, 6.437], [1.678, 7.81, 5.329], [0.824, 2.059, 10.375], [2.872, 3.258, 11.524], [9.574, 1.588, 8.445], [8.671, 0.553, 10.685], [6.764, 4.011, 9.904], [8.739, 0.339, 12.292], [0.948, 5.574, 15.234], [1.025, 2.388, 5.772], [9.637, 4.157, 6.52], [4.038, 8.484, 5.981], [7.383, 0.137, 8.396], [5.687, 0.768, 6.587], [5.51, 7.154, 10.452], [4.08, 4.271, 11.352], [10.386, 6.16, 10.412], [10.448, 8.305, 9.062], [4.57, 1.012, 9.715], [7.374, 5.103, 10.94], [1.365, 6.654, 7.71], [8.922, 6.267, 8.141], [8.106, 7.504, 10.412], [2.464, 7.762, 9.987], [2.509, 8.99, 6.087], [10.439, 9.223, 15.114], [2.26, 10.498, 5.562], [3.149, 0.958, 10.418], [4.19, 7.248, 8.358], [8.236, 1.189, 9.264], [9.948, 6.637, 5.794], [6.011, 10.142, 7.728], [7.526, 5.428, 6.1], [3.992, 7.004, 9.918], [5.747, 3.474, 6.502], [6.019, 4.995, 18.543], [4.978, 2.168, 7.042], [2.673, 0.252, 18.744], [9.387, 1.453, 13.22], [4.911, 2.234, 8.685], [9.001, 5.64, 6.649], [4.499, 0.201, 12.918], [5.216, 6.1, 6.462], [1.629, 1.094, 7.986], [2.114, 1.819, 11.331], [0.963, 3.523, 8.149], [5.24, 3.633, 14.004], [9.425, 7.038, 9.504], [5.876, 0.958, 12.436], [0.21, 4.492, 14.168], [6.911, 6.665, 11.171], [3.447, 5.541, 10.507], [5.326, 3.696, 10.578], [9.61, 9.467, 12.54], [6.573, 4.87, 8.555], [2.074, 9.091, 7.64], [0.996, 7.742, 13.373], [5.733, 0.998, 10.833], [1.782, 1.126, 12.706], [5.119, 2.262, 19.751], [10.051, 8.443, 13.696], [6.244, 4.941, 6.948], [4.938, 7.596, 6.99], [1.471, 7.997, 8.635], [6.199, 8.6, 7.262], [1.042, 6.544, 6.111], [1.518, 5.007, 5.827], [0.704, 3.779, 6.547], [9.502, 9.468, 20.237], [3.821, 9.144, 16.935], [5.981, 6.537, 22.546], [9.481, 4.014, 22.356], [6.046, 3.874, 20.261], [7.731, 5.422, 22.838], [7.727, 9.301, 24.292], [7.781, 10.469, 20.676], [5.981, 4.012, 22.354], [7.782, 2.832, 20.184], [2.481, 6.536, 22.548], [9.213, 5.076, 18.656], [4.23, 5.422, 22.838], [0.729, 0.174, 22.824], [7.734, 6.862, 24.358], [9.317, 2.742, 17.078], [9.48, 1.293, 22.538], [7.93, 8.972, 16.317], [5.906, 7.57, 18.319], [3.694, 8.534, 14.397], [4.464, 5.301, 20.61], [4.228, 9.302, 24.296], [4.231, 6.861, 24.361], [0.59, 5.319, 20.573], [5.978, 9.265, 22.342], [4.229, 4.048, 24.307], [9.481, 6.539, 22.536], [4.228, 1.606, 24.353], [9.481, 9.268, 22.34], [5.981, 8.011, 23.928], [1.23, 6.315, 18.976], [4.218, 10.212, 20.692], [2.481, 9.262, 22.342], [7.609, 6.317, 18.712], [9.421, 3.912, 20.292], [9.631, 0.002, 18.302], [5.868, 2.419, 13.115], [0.729, 5.422, 22.837], [9.481, 8.01, 23.923], [0.731, 4.048, 24.309], [0.73, 1.605, 24.355], [5.53, 10.39, 15.313], [2.481, 8.011, 23.929], [2.48, 1.289, 22.536], [0.14, 6.919, 17.224], [7.523, 6.193, 14.707], [9.48, 2.755, 23.936], [5.98, 2.755, 23.934], [2.948, 7.494, 19.677], [9.634, 8.73, 17.172], [7.729, 4.048, 24.31], [8.966, 7.319, 13.96], [2.479, 4.012, 22.353], [0.565, 8.17, 19.684], [4.14, 3.17, 15.049], [4.229, 0.173, 22.822], [0.726, 6.861, 24.358], [5.98, 1.289, 22.54], [6.042, 8.983, 16.802], [4.432, 6.336, 18.916], [7.73, 1.606, 24.356], [2.373, 9.349, 20.277], [0.707, 10.46, 20.731], [7.718, 5.433, 20.638], [8.603, 8.102, 18.916], [0.729, 9.301, 24.295], [9.862, 4.864, 16.749], [7.73, 0.176, 22.823], [8.076, 6.126, 16.687], [6.366, 4.591, 14.608], [5.912, 0.504, 19.969], [2.48, 2.755, 23.932], [4.559, 4.708, 12.855], [5.866, 7.403, 15.149], [4.632, 6.821, 13.786], [0.593, 1.103, 14.431], [1.034, 4.472, 17.747], [1.874, 7.559, 15.485], [6.516, 6.763, 12.774], [0.068, 2.408, 19.46], [2.757, 0.446, 15.352], [9.176, 4.677, 14.719], [1.096, 1.32, 16.943], [3.012, 5.976, 17.584], [1.46, 6.344, 11.725], [2.547, 10.266, 17.158], [0.638, 4.666, 12.683], [6.085, 10.381, 18.168], [1.309, 9.131, 17.142], [2.595, 4.236, 16.122], [-0.232, 1.682, 17.968], [4.102, 10.186, 14.514], [3.795, 7.219, 12.415], [0.846, 3.202, 14.955], [3.519, 6.032, 14.811], [7.183, 0.099, 12.775]]}, "notes_on_the_results": {"known_limit": "Where our DFT code holds a lanthanide's 4f shell in the core, it uses pslibrary's PAW files with an added f projector. That projector was set by agreement with VASP, so a repeat in VASP isn't wholly independent. "}, "run_times": ["melt and quench of 2 cells with the learned potential PET-MAD, 64 runs (168 atoms): 2,543 to 5,725 s each on 4 vCPUs (AMD EPYC, Intel Xeon).", "r²SCAN relaxation in our DFT code, 128 runs (168 atoms): 115 to 1,198 s each on 16 vCPUs (AMD EPYC, Intel Xeon).", "HSE06 single point in our DFT code, 4 runs (168 atoms): 693 to 1,513 s each on 16 vCPUs (AMD EPYC, Intel Xeon)."]}